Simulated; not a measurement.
{"formula": "KH2PO4", "space_group": "Cc", "property": "relaxed structure and formation energy", "method": {"name": "r²SCAN", "program": "dft", "known_error": "On oxides and halides in our tests, it missed measured formation enthalpies by 0.07 eV per atom and volumes by 1% on average. Its competing phases and elements may have used any of our builds. Put on one zero, their energies agreed within 0.13 meV per atom in nine of ten, but about one magnetic run in fifty ended in another state."}, "notes": ["The hull is built from a list of measured and predicted phases of these elements, in the same method. Most of those were relaxed by a learned potential and then loosely by DFT, which in a few left the potential's cell as it was.", "The formation energy leaves out zero-point energy, which matters with so much hydrogen.", "A label such as K1 counts that element's sites, in the structure's order.", "The formation energy is relative to bcc K, H₂ molecules, black P (measured enthalpies usually start from red P or else from white P, which lies higher) and O₂ molecules.", "A real form can lie above another if it is made at high pressure or temperature. DFT can also misrank two forms, as r²SCAN puts rutile above anatase, and hcp Co above bcc.", "The gap in r²SCAN is typically 20 to 30% too narrow, by our tests."], "values": {"formation_energy_eV_per_atom": -1.957, "energy_above_hull_meV_per_atom": 6, "cohesive_energy_eV_per_atom": 4.49, "band_gap_eV": 6.07, "gap_is_direct": true, "least_direct_gap_eV": 6.07, "density_g_per_cm3": 2.32, "volume_Å3_per_atom": 12.19, "magnetic_order": "none", "dimensions_of_bonding": 3, "is_polar": true, "nearest_neighbours_Å": {"H–O": 1.02, "P–O": 1.51, "K–O": 2.71}, "neighbours": {"K1, K2 and K4": "8 O at 2.71 to 3.30 Å [more O from 3.68 Å]", "K3": "8 O at 2.71 to 3.36 Å [3 more O at 3.70 to 3.81 Å]", "H1, H2, H4 and H5": "1 O at 1.03 Å, facing 1 O at 1.46 to 1.50 Å (O–H···O 177 to 179°)", "H3, H7 and H8": "1 O at 1.02 to 1.03 Å, facing 1 O at 1.51 to 1.52 Å (O–H···O 175 to 177°)", "H6": "2 O at 1.05 and 1.42 Å (179° apart)", "P1, P2, P3 and P4": "4 O at 1.51 to 1.59 Å", "O1, O4, O5, O12 and O16": "1 H at 1.02 to 1.03 Å, 1 P at 1.57 to 1.59 Å and 2 K at 2.77 to 3.12 Å", "O2 and O7": "1 P at 1.51 Å and 2 K at 2.75 to 2.82 Å", "O3, O6, O8, O13 and O15": "1 H at 1.46 to 1.51 Å (bonded to another atom), 1 P at 1.51 to 1.52 Å and 2 K at 2.71 to 2.95 Å", "O9, O10 and O14": "1 H at 1.02 to 1.05 Å, 1 P at 1.57 to 1.58 Å and 2 K (1 at 2.75 to 2.86 and 1 at 3.16 to 3.30 Å)", "O11": "1 H at 1.42 Å, 1 P at 1.52 Å and 2 K at 2.71 and 3.36 Å"}, "shortest_distances_of_other_pairs_Å": {"K–P": 3.35}, "lowest_mixture_of_other_formulas": [{"formula": "K4(H2P2O7)2·H2O", "space_group": "C2/c", "share_of_atoms": 0.906, "formation_energy_eV_per_atom": -2.033, "structure_is_from": "the Materials Project"}, {"formula": "H2O", "space_group": "Cmc2_1", "share_of_atoms": 0.094, "formation_energy_eV_per_atom": -1.045, "structure_is_from": "the Materials Project"}], "energy_above_that_mixture_meV_per_atom": -16}, "measured": ["Measured on KH2PO4 (I-42d): band gap 6.95 eV (298 K).", "Measured on KH2PO4 (I-42d): band gap 7.0 eV (298 K).", "Measured on KH2PO4 (tetragonal paraelectric, I-42d): band gap 7.6 eV.", "Measured on KH2PO4 (I-42d): density 2.34 g/cm³ (single crystal, at 273 or 293 K).", "Measured on KH2PO4 (I-42d): density 2.34 g/cm³ (single crystal).", "Measured on KH2PO4 (tetragonal, I-42d): density 2.339 g/cm³ (single crystal).", "Measured on KH2PO4 (I-42d): formation enthalpy -1569 kJ/mol (298 K).", "Measured on KP(HO2)2 (I-42d): formation enthalpy -1568 kJ/mol (298.15 K, National Bureau of Standards evaluation).", "Measured on KH2PO4 (I-42d): formation enthalpy -362.7 kcal/mol (298 K, relative to white phosphorus).", "Measured on KPH2O4 (Fdd2): volume 11.85 Å³/atom (diffraction)."], "structure": {"cell": {"a": 12.361, "b": 8.972, "c": 14.081, "beta": 91.83}, "sites": [["K", "4a", 0, 0.1073, 0], ["K", "4a", 0.0032, 0.3934, 0.4785], ["K", "4a", 0.2346, 0.3731, 0.2387], ["K", "4a", 0.2353, 0.1131, 0.7292], ["H", "4a", 0.1099, 0.1159, 0.3555], ["H", "4a", 0.122, 0.3517, 0.8678], ["H", "4a", 0.2407, 0.3862, 0.5598], ["H", "4a", 0.2603, 0.1251, 0.0385], ["H", "4a", 0.3634, 0.1361, 0.3754], ["H", "4a", 0.3728, 0.357, 0.8514], ["H", "4a", 0.4852, 0.3326, 0.18], ["H", "4a", 0.4962, 0.1252, 0.6646], ["P", "4a", 0.2474, 0.3597, 0.9833], ["P", "4a", 0.2477, 0.1625, 0.4916], ["P", "4a", 0.478, 0.0976, 0.2315], ["P", "4a", 0.4879, 0.3871, 0.7376], ["O", "4a", 0.0254, 0.2668, 0.6746], ["O", "4a", 0.0482, 0.2227, 0.1774], ["O", "4a", 0.0619, 0.4573, 0.8041], ["O", "4a", 0.0674, 0.0392, 0.3151], ["O", "4a", 0.1646, 0.2793, 0.9117], ["O", "4a", 0.1721, 0.2264, 0.4152], ["O", "4a", 0.1888, 0.4621, 0.0495], ["O", "4a", 0.2063, 0.0243, 0.5402], ["O", "4a", 0.2732, 0.2824, 0.571], ["O", "4a", 0.3013, 0.2247, 0.0381], ["O", "4a", 0.3341, 0.4399, 0.929], ["O", "4a", 0.3621, 0.1293, 0.4486], ["O", "4a", 0.37, 0.1401, 0.2719], ["O", "4a", 0.4029, 0.2951, 0.795], ["O", "4a", 0.435, 0.4854, 0.1838], ["O", "4a", 0.4576, 0.0256, 0.6534]], "relaxed_in": "r²SCAN", "before_relaxation": {"source": "a calculated one from the Materials Project", "space_group": "Cc", "cell": {"a": 12.497, "b": 9.111, "c": 14.513, "beta": 92.03}, "sites": [["K", "4a", 0, 0.108, 0], ["K", "4a", 0.0043, 0.3897, 0.4834], ["K", "4a", 0.2326, 0.3716, 0.2337], ["K", "4a", 0.2337, 0.1211, 0.7264], ["H", "4a", 0.1109, 0.1167, 0.3545], ["H", "4a", 0.1194, 0.3544, 0.8708], ["H", "4a", 0.2478, 0.3836, 0.5525], ["H", "4a", 0.2555, 0.1187, 0.0387], ["H", "4a", 0.3627, 0.1288, 0.3697], ["H", "4a", 0.3715, 0.3612, 0.8524], ["H", "4a", 0.4853, 0.3336, 0.1816], ["H", "4a", 0.4922, 0.1264, 0.6689], ["P", "4a", 0.2478, 0.3566, 0.985], ["P", "4a", 0.2498, 0.1567, 0.4876], ["P", "4a", 0.4777, 0.0991, 0.2337], ["P", "4a", 0.4872, 0.3905, 0.737], ["O", "4a", 0.0236, 0.2693, 0.6755], ["O", "4a", 0.0429, 0.2233, 0.1782], ["O", "4a", 0.0624, 0.4533, 0.805], ["O", "4a", 0.0687, 0.0407, 0.313], ["O", "4a", 0.1602, 0.2829, 0.9165], ["O", "4a", 0.1717, 0.2204, 0.4143], ["O", "4a", 0.1964, 0.4661, 0.0496], ["O", "4a", 0.2067, 0.026, 0.541], ["O", "4a", 0.2827, 0.2803, 0.5608], ["O", "4a", 0.2958, 0.2207, 0.04], ["O", "4a", 0.3372, 0.4283, 0.9307], ["O", "4a", 0.3591, 0.1115, 0.4427], ["O", "4a", 0.3706, 0.1438, 0.2741], ["O", "4a", 0.3975, 0.3066, 0.791], ["O", "4a", 0.4402, 0.4792, 0.1833], ["O", "4a", 0.455, 0.0252, 0.6589]]}}, "notes_on_the_results": {"notes": ["DFT reaches this structure both by itself and after a learned potential has taken the relaxation's first steps. No distortion of lower symmetry was looked for, except any that an order of spins or orbitals brings, so the crystal may be unstable against one.", "The crystal lies 6 meV per atom above another structure of this formula, a measured one (COD 1008175) in space group Fdd2. That structure has a formation energy of −1.964 eV per atom and 12.1 Å³ per atom, and is listed with 16 atoms in its primitive cell. On its own mesh of k-points, that structure's gap is 6.3 eV in r²SCAN.", "The relaxed crystal is itself among the listed phases, one from the Materials Project, and the Materials Project or the COD lists a sample in its space group.", "No moments survive from a start with parallel spins.", "The band gap is direct, at Γ."]}, "run_times": {"relaxation_and_ground_state": ["The learned potential PET-MAD, first guess at the structure, which DFT may not use (64 atoms): 51 s on 4 vCPUs (AMD EPYC).", "r²SCAN single point, 3 runs (64 atoms): from 43 s (16 k-points, spin-polarised) to 61 s (50 k-points) on 16 vCPUs (Intel Xeon), summing to 2.5 min.", "r²SCAN relaxation, 2 runs (64 atoms, 7 steps): 28 s (9 k-points) and 59 s (16 k-points) on 16 vCPUs (Intel Xeon).", "r²SCAN single point with band energies, 2 runs (64 atoms, 16 k-points): 38 s (bands at 6 k-points) and 47 s (bands at 58 k-points) on 16 vCPUs.", "Together these used 89 vCPU-minutes."]}}